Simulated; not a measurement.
{"formula": "CaSnF6", "space_group": "Fm-3m", "property": "point defect", "of": {"defect": "Li on Ca's site"}, "method": {"name": "r²SCAN supercell at one k-point, searched from several starting structures in PBEsol, corrected for its size, and set against HSE06's band edges", "program": "VASP 6.6.1, with our DFT code for the band edges and the permittivity, and pydefect 0.10.1 for the correction", "known_error": "Twenty-four acceptors' levels were 0.26 eV from measured ones on average, and mostly too deep; formation energies were 0.5 eV off for Schottky and Frenkel pairs, nearly all in halides, and a like calculation of neutral oxygen vacancies was 0.8 eV off."}, "notes": ["Only the nearest neighbours are listed, so longer bonds may be left out.", "The remaining notes are on the crystal's structure and ground state.", "The gap of a halide in r²SCAN is typically 25 to 35% too narrow, by our tests."], "caution": "Some of these results are doubtful; see the notes after them.", "structure": {"cell": {"a": 8.427}, "sites": [["Ca", "4a", 0, 0, 0], ["Sn", "4b", 0.5, 0.5, 0.5], ["F", "24e", 0.2664, 0, 0]], "relaxed_in": "r²SCAN", "starting_structure": "a calculated one from the Materials Project"}, "values": {"stable_charges": null, "transition_levels": null, "formation_energy_with_fermi_level_at_valence_band_top_eV": null, "formation_energy_with_fermi_level_in_mid_gap_eV": null}, "ground_state": {"method": "r²SCAN", "program": "our DFT code", "energy_above_hull_meV_per_atom": 0, "magnetic_order": "none"}, "notes_on_the_results": {"notes": ["Charges from +3 to −1 were calculated, in a supercell of 48 atoms whose images lie 10.3 Å apart. There, at one mean-value k-point, away from Γ, VASP relaxed 16 defect structures with PBEsol, and then, with r²SCAN, the best at each charge that the defect held. A relaxation stops, often at its first step in the second functional, once it is predicted to gain under 4 meV more in the first or 8 meV in the second, and that gain is counted. One that runs out of steps may have up to 50 meV left. The size correction (after Kumagai and Oba) uses a static permittivity of 4.4.", "The band edges are HSE06's, by our DFT code, 8.1 eV apart. Aligned by the mean electrostatic potential, HSE06's valence-band top lies 1.12 eV below r²SCAN's, and its conduction-band bottom 0.28 eV above r²SCAN's, whose gap is 6.69 eV with the supercell's settings. These values leave out spin–orbit coupling, which hardly changes the ground state's gap. Unless it is said below, a deep level stays put while those edges move, so its depth changes by that edge's shift.", "The defect's levels aren't settled, since at a charge of +1 a run didn't finish or didn't settle.", "The study goes on without counting those runs of the defect, so none of the numbers below is settled. As the Fermi level rises through the gap, the defect's charge goes from 0 to −1. (0/−1) lies 3.16 eV above the valence-band top and 4.94 eV below the conduction-band bottom: its hole traps itself on a single F (one with 1 Li and 1 Sn neighbours). That comes from the closed shell's own orbital, counted from the band edge, which avoids the self-interaction that spreads such a carrier. This level moves with that edge, so HSE06's shift is no part of its depth. A missing state could only deepen the acceptor level.", "At a charge of −1, it has 6 F at 2.16 to 2.21 Å, where Ca had 6 F at 2.25 Å. At a charge of 0 the defect has the trapped hole. 96% of its orbital is on one F. The F's bond to Sn, of 1.95 Å, lengthens by 0.33 Å, and its bond to Li, of 2.18 Å, lengthens by 0.23 Å.", "Formation energy, not settled: 0.33 eV with the Fermi level in mid-gap (1.23 eV at the valence-band top and −3.71 eV at the conduction-band bottom), under the conditions of growth that favour the defect most, with chemical potentials, counted from the elements at 0 K, of −5.81 eV for Li and −11.26 eV for Ca, in equilibrium with F₂ gas at 1000 K and 1 bar, solid SnF₄ from the Materials Project and solid Li₂SnF₆ from the Materials Project. Where the energy is below zero, the defect would form until it had moved the Fermi level.", "At a charge of 0 the defect can capture an electron from the conduction-band bottom, which frees 4.94 eV. Its luminescence isn't settled, since its levels aren't, so these numbers are only for information. The atoms then move, by 3.7 amu^½ Å in mass-weighted distance, and give 2.21 eV to phonons, so the emission peaks at 2.73 eV. Of that relaxation, 0.67 eV is the correction for the cell's size, mostly for the ions' polarisation beyond it. The motion and its forces are only those within the cell. By the forces that set off that motion, the phonons' mean energy is 39 meV, and so the Huang–Rhys factor is 56. That makes the band 0.69 eV wide at half its height in the cold, and 0.87 eV at 300 K. The two states' parabolas cross 0.85 eV up, which is the classical barrier to capture without light. Any error in HSE06's gap passes into these energies.", "At a charge of +1 at least one starting structure didn't settle, or rearranged the whole cell, and is left out.", "Another form of this crystal is 2 meV per atom lower, so this one may be unstable to a distortion that this supercell can't hold."]}, "run_times": {"this_property": ["Our DFT code, HSE06 single point (8 atoms, 4×4×4 k-mesh): 12 s on 16 vCPUs (AMD EPYC).", "Our DFT code, r²SCAN single point with band energies (8 atoms, 5×5×5 k-mesh, bands at 4 k-points): 5 s on 4 vCPUs (AMD EPYC).", "Our DFT code, r²SCAN DFPT Γ-point phonons, permittivity and Born charges with their ground state (8 atoms, 4×4×4 k-mesh, further k-points of its own for the field's response): 27 s on 4 vCPUs (AMD EPYC).", "pydefect, finite-size charge corrections, 24 runs: 2 to 3 s each on 4 vCPUs (AMD EPYC), summing to 53 s.", "Its runs, timed or not, include those on the perfect crystal, and any on an element, but not those behind its hull of competing phases."]}}